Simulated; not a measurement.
{"step": "Ru(dmpd)* + H* → Ru* + Hdmpd*", "abbreviations": {"dmpd": "2,4-dimethylpentadienyl, C7H11", "Hdmpd": "2,4-dimethyl-1,3-pentadiene, C7H12"}, "face": "Ru(10-15)", "about": "Part of a network of reactions for the thermal atomic layer deposition of Ru on itself. The slab was cut from the crystal at rev-vdW-DF2's lattice (a = 2.711, c = 4.276 Å), and is 7.2 Å thick, with its lowest 50% of atoms held. It has narrow (0001) terraces, between steps of both close-packed sorts. In rev-vdW-DF2's tests of this slab with Cl, CO and an adatom, a finer k-mesh than the energies' moved an energy of adsorption by up to 0.01 eV (0.6%), a wider cell (where the site was the same) by 0.01 eV (0.6%), and more held layers by 0.13 eV (7.0%), where the percentages are of those energies' mean size.", "method": "Plane-wave PAW DFT in our DFT code. rev-vdW-DF2 made the structures and vibrations, from starts that learned potentials proposed, and r²SCAN+rVV10, optB88-vdW and RPBE are single points on those structures. optB88-vdW is close kin to rev-vdW-DF2, so their agreement shows little, and RPBE has no dispersion, so it binds large fragments too weakly. A star marks what is adsorbed. Each fragment is alone in its cell on a clean face, where a film that grows is crowded and rough. Energies are electronic, with no zero-point energy unless they say so. The slab is Ru80, with its lowest 40 atoms held, in a cell of 1.35 nm² by 25 Å, with a dipole correction. Its k-mesh is 2×2 shifted for structures and 3×3 for energies, which are extrapolated from a Gaussian smearing of 0.2 eV. Each energy had a search for lower electronic states. rev-vdW-DF2's also tested for a magnet, and the other methods have spin only where it found one. Wavenumbers are with the slab held still, so by the reduced mass the stretch of a bond to one of its atoms is too low, by up to about half where that atom is much the lighter. Reactants and products are each at their lowest found, and apart, from runs that aren't among those timed here. Atoms count as bonded within 1.22 times the sum of their covalent radii plus 0.1 Å, and hollows of different stacking aren't told apart.", "search": "The learned potential PET-MAD began 32 scans, and refined the lowest, which it also tried at 24 other places. Another learned potential climbed from 32 copies of the lowest tops. DFT tried 4 of the lowest paths, and a lower one may exist. Moves between sites and conformers are taken to be faster than the step. One calculator jumped between all these structures, which is the likely cause of any warning on its trajectory's energy.", "known_errors": ["Against 15 barriers of small molecules on Ru, Rh, Ir and NiAl, derived from measurements (three are those of functionals that match molecular beams, one of them RPBE), the mean absolute error was 0.41 eV (46% of the mean size) in rev-vdW-DF2, 0.50 (55%) in r²SCAN+rVV10, 0.35 (39%) in optB88-vdW and 0.16 (18%) in RPBE. On average rev-vdW-DF2 put the 7 from the gas 0.56 eV (77%) too low, the 5 splittings on the surface 0.29 eV (31%) too low and the 3 recombinations 0.28 eV (22%) too high. In rev-vdW-DF2, 29 differences between them of over 0.2 eV (0.87 on average) were 58% off, and 86% had the right sign. So rev-vdW-DF2 missed our pass mark (0.2 eV and 25%, with differences under 50% off and 85% right in sign). RPBE met it. Trends between faces are barely tested. No measured case had a halogen, a precursor or a large ligand, or was on Mo or a silicide.", "In all 26 whole reactions that were checked against tabulated enthalpies (of metal halides, carbonyls and RuO₄), all four methods put the way from the gaseous precursor to the film too far uphill, by a mean 1.6 to 1.9 eV a molecule (47% to 57% of the mean size). Their spread doesn't show this error, and how it's shared among the steps is unknown.", "A random 162 steps were searched again on PET-MAD alone, about three times as hard and from another seed. In rev-vdW-DF2 its top was over 0.1 eV lower (about 14% of a typical barrier) in 24, and that much higher in 11. Only 10 of the lower ones were converged saddles that lead to the products, and those were at most 0.5 eV lower.", "As a test of the program alone, VASP made r²SCAN+rVV10 single points on the same structures for 1099 steps of smaller fragments without spin. Its barriers differed from our DFT code's by a mean 0.004 eV (0.6% of their mean size), and by at most 0.03."], "outcome": "The top is a saddle that was converged on DFT's forces, with a negative curvature along its mode. DFT relaxations from its two sides gave the structures before and after it. Those could stop at 0.05 eV/Å, so either may be a shelf and no true minimum. It's the highest point of a path of several stages, not all of which DFT followed.", "top_above_the_reactants_eV": {"rev-vdW-DF2": 1.29, "r²SCAN+rVV10": 1.33, "optB88-vdW": 1.32, "RPBE": 1.32, "range": "0.04 eV, 3% of their mean size (0.04 eV without RPBE)"}, "reaction_energy_eV": {"rev-vdW-DF2": 0.39, "r²SCAN+rVV10": 0.45, "optB88-vdW": 0.33, "RPBE": 0.2, "range": "0.25 eV, 73% of their mean size (0.12 eV without RPBE)", "signs": "agree"}, "rates": {"about": "By transition-state theory, at kT/h over the highest in free energy of the top and the two sides, with no tunnelling, diffusion or count of equivalent paths. Where two fragments meet, a constant is per site, and is to be multiplied by both coverages. The adsorbate's atoms vibrate harmonically on a rigid slab, with imaginary modes and those under 50 cm⁻¹ raised to that, which understates the entropy of what is loosely bound.", "°C": [200, 300, 400], "forward": {"rev-vdW-DF2_zero_point_change_to_the_top_eV": 0.09, "rev-vdW-DF2_prefactor_over_the_top_at_300_°C_per_s": "3.6e+12", "log10_rate_constant_per_s": {"rev-vdW-DF2": [-2.1, 0.4, 2.2], "r²SCAN+rVV10": [-2.6, 0.1, 1.9], "optB88-vdW": [-2.5, 0.2, 2.0], "RPBE": [-2.5, 0.1, 2.0], "range": [0.5, 0.3, 0.3], "range_without_RPBE": [0.5, 0.3, 0.3]}}, "backward": {"rev-vdW-DF2_zero_point_change_to_the_top_eV": -0.05, "rev-vdW-DF2_prefactor_over_the_top_at_300_°C_per_s": "9.9e+11", "log10_rate_constant_per_s": {"rev-vdW-DF2": [2.9, 4.5, 5.6], "r²SCAN+rVV10": [3.2, 4.7, 5.8], "optB88-vdW": [2.0, 3.7, 5.0], "RPBE": [0.6, 2.6, 4.0], "range": [2.6, 2.1, 1.8], "range_without_RPBE": [1.2, 1.0, 0.8]}}}, "in_rev-vdW-DF2": {"apart": {"Ru(dmpd)*": "Ru to 5 Ru; C to 1 Ru (×3); C to 2 Ru", "H*": "H to 2 Ru", "Ru*": "Ru to 5 Ru", "Hdmpd*": "C to 2 Ru (×2); C to 1 Ru (×2)"}, "along_the_path": {"before": {"eV_against_the_top_on_the_structures_mesh": -0.62, "parting_Ru1–C5_Å": 2.14, "forming_C2–H20_Å": 1.1, "bonded": "Ru to 5 Ru; C to 1 Ru (×2)"}, "top": {"eV_against_the_top_on_the_structures_mesh": 0.0, "parting_Ru1–C5_Å": 2.45, "forming_C2–H20_Å": 1.15, "bonded": "Ru to 5 Ru; C to 1 Ru (×3); C to 2 Ru"}, "after": {"eV_against_the_top_on_the_structures_mesh": -0.22, "parting_Ru1–C5_Å": 3.26, "forming_C2–H20_Å": 1.11, "bonded": "Ru to 5 Ru; C to 1 Ru (×2); C to 2 Ru (×2)"}}, "at_the_top": {"bonds_to_the_slab_Å": {"Ru1–Ru(s)": [2.44, 2.5, 2.52, 2.63, 2.74], "C5–Ru(s)": [2.42], "C10–Ru(s)": [2.36], "C12–Ru(s)": [2.15], "C13–Ru(s)": [2.24, 2.39]}, "own_bonds_Å": {"Ru1–C2": 2.48, "Ru1–C5": 2.45, "C2–C5": 1.52, "C5–C6": 1.53, "C5–C10": 1.46, "C10–C12": 1.45, "C12–C13": 1.45, "C12–C16": 1.51, "Ru1–H20": 1.95, "C2–H20": 1.15}, "bader_charge_e": -0.29, "bader_charges_e": {"Ru1": 0.1, "C2": -0.04, "C5": -0.15, "C6": 0.0, "C10": -0.12, "C12": -0.08, "C13": -0.22, "C16": 0.02}, "work_function_eV": {"clean": 4.87, "with_it": 3.91}, "d_band_centre_of_the_bonded_atoms_when_clean_eV": -1.43, "largest_move_of_a_slab_atom_Å": 0.17, "wavenumbers_cm-1": "67i 68 81 132 149 155 170 178 184 218 233 247 260 298 312 323 380 437 463 518 563 705 734 812 816 930 949 957 967 972 1002 1024 1044 1074 1224 1247 1309 1332 1338 1356 1371 1377 1406 1413 1421 1424 1432 1526 2392 2688 2858 2895 2904 2950 2964 2992 2995 3017 3028 3029", "structure_Å": "Ru1 0.00 0.00 0.48; C2 0.27 -0.81 2.81; H3 0.17 -0.24 3.74; H4 0.10 -1.88 3.01; C5 1.65 -0.63 2.19; C6 2.57 -1.77 2.62; H7 2.19 -2.76 2.28; H8 2.60 -1.81 3.73; H9 3.60 -1.66 2.26; C10 2.30 0.67 2.11; H11 3.40 0.64 2.21; C12 1.71 1.99 2.11; C13 2.62 3.06 1.73; H14 3.69 2.96 1.95; H15 2.25 4.10 1.96; C16 0.34 2.37 2.62; H17 0.35 2.41 3.72; H18 -0.47 1.69 2.30; H19 0.07 3.36 2.24; H20 -0.68 -0.51 2.23; Ru(s) -0.12 1.52 -1.50; Ru(s) 0.19 -1.36 -1.53; Ru(s) -2.24 -0.16 -0.66; Ru(s) 2.08 1.72 0.01; Ru(s) 2.36 -1.01 -0.09; Ru(s) 1.89 4.40 -0.11"}}, "run_times": ["a search for a fragment's poses with the learned potential PET-MAD (99 atoms): 1,167 s on 16 vCPUs (Intel Xeon).", "a search for a step's saddles with the learned potential PET-MAD (100 atoms): 2,923 s on 16 vCPUs (AMD EPYC).", "rev-vdW-DF2 search for a saddle and its ends in our DFT code, with the learned potential PET-MAD choosing the steps, 2 runs (100 atoms): 1,259 to 9,340 s each on 16 vCPUs (Intel Xeon).", "rev-vdW-DF2 relaxation of a slab in our DFT code (80 atoms): 45 s on 16 vCPUs (AMD EPYC).", "rev-vdW-DF2 single point on a slab in our DFT code, with a search for lower electronic states, 3 runs (80 to 100 atoms): 31 to 636 s each on 16 vCPUs (AMD EPYC).", "r²SCAN+rVV10 single point on a slab in our DFT code, with a search for lower electronic states, 2 runs (80 to 100 atoms): 170 to 243 s each on 16 vCPUs (AMD EPYC).", "optB88-vdW single point on a slab in our DFT code, with a search for lower electronic states, 2 runs (80 to 100 atoms): 45 to 59 s each on 16 vCPUs (AMD EPYC).", "RPBE single point on a slab in our DFT code, with a search for lower electronic states, 2 runs (80 to 100 atoms): 39 to 68 s each on 16 vCPUs (AMD EPYC).", "searches for saddles and their ends with a learned potential, and not DFT (100 atoms): 27 s on one shared H100.", "rev-vdW-DF2 force constants of an adsorbate by finite differences in our DFT code, 4 runs (100 atoms): 607 to 2,807 s each on 16 vCPUs (AMD EPYC, Intel Xeon)."]}